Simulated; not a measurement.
{"formula": "Rb3V5O14", "space_group": "P31m", "property": "electric field gradients and quadrupole couplings", "method": {"name": "r²SCAN", "program": "dft", "known_error": "In our tests on 74 crystals, 83 quadrupole couplings of various elements lay typically 10% from the measured ones, and within 25% four times in five, though small ones can be far off."}, "notes": ["The gradients are for atoms at rest. Vzz is the tensor's principal value of largest size. A coupling is the size of eQVzz/h, for the isotope's tabulated quadrupole moment Q (Stone, IAEA, INDC(NDS)-0833, 2021). A site's number counts its element's sites in the structure's order.", "The remaining notes are on the crystal's structure and ground state.", "In our tests on thirteen oxides of pentavalent V, the gap in r²SCAN was from 13% narrower than the measured one to 30% wider, and more often wider."], "caution": "Some of these results are doubtful; see the notes after them.", "values": {"sites": {"Rb": {"Vzz_1e21_V_per_m2": -2.96, "asymmetry": 0.78, "isotope": "87Rb", "quadrupole_coupling_size_MHz": 9.56, "highest_NQR_line_MHz": 5.24}, "V1": {"Vzz_1e21_V_per_m2": -0.47, "asymmetry": 0.0, "Vzz_axis": "along c (towards a neighbouring O)", "isotope": "51V", "quadrupole_coupling_size_MHz": 0.585, "highest_NQR_line_MHz": 0.125}, "V2": {"Vzz_1e21_V_per_m2": 2.92, "asymmetry": 0.54, "Vzz_axis": "at 17° to its shortest bond (to O)", "isotope": "51V", "quadrupole_coupling_size_MHz": 3.68, "highest_NQR_line_MHz": 0.764}, "O1": {"Vzz_1e21_V_per_m2": -0.115, "asymmetry": 0.0, "isotope": "17O", "quadrupole_coupling_size_MHz": 0.071, "highest_NQR_line_MHz": 0.021}, "O2": {"Vzz_1e21_V_per_m2": 4.37, "asymmetry": 0.85, "isotope": "17O", "quadrupole_coupling_size_MHz": 2.7, "highest_NQR_line_MHz": 0.733}, "O3": {"Vzz_1e21_V_per_m2": -0.59, "asymmetry": 0.62, "isotope": "17O", "quadrupole_coupling_size_MHz": 0.365, "highest_NQR_line_MHz": 0.103}, "O4": {"Vzz_1e21_V_per_m2": 3.87, "asymmetry": 0.18, "isotope": "17O", "quadrupole_coupling_size_MHz": 2.4, "highest_NQR_line_MHz": 0.715}}}, "structure": {"cell": {"a": 8.657, "c": 5.373}, "sites": [["Rb", "3c", 0.3855, 0, 0], ["V", "2b", "1/3", "2/3", 0.4774], ["V", "3c", 0.7701, 0, 0.4939], ["O", "2b", "1/3", "2/3", 0.7801], ["O", "3c", 0.1676, 0, 0.4336], ["O", "3c", 0.7461, 0, 0.789], ["O", "6d", 0.1688, 0.7081, 0.3667]], "relaxed_in": "r²SCAN", "starting_structure": "a measured one from the Crystallography Open Database"}, "ground_state": {"method": "r²SCAN", "program": "dft", "energy_above_hull_meV_per_atom": 0, "magnetic_order": "none"}, "notes_on_the_results": {"notes": ["By Löwdin's projections, V1's d orbitals hold 3.30 electrons, and dxy + dx²−y² − (dxz + dyz)/2 − dz² is −0.10, with z along the axis of Vzz; V2's d orbitals hold 3.21 electrons, and dxy + dx²−y² − (dxz + dyz)/2 − dz² is −0.17, with z along the axis of Vzz. These counts move charge from anions to cations, so they compare only between sites with like neighbours, and to about 0.03 electron. A positive imbalance makes Vzz more positive, but uneven p orbitals, which aren't counted, often outweigh it.", "Where the asymmetry is near 1, Vzz's sign and axis say little."]}, "run_times": {"this_property": ["r²SCAN single point with electric field gradients (22 atoms, 175 k-points): 13 s on 16 vCPUs (AMD EPYC).", "r²SCAN single point (22 atoms, 175 k-points): 17 s on 16 vCPUs (AMD EPYC).", "Together these used 8.0 vCPU-minutes."]}}